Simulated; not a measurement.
{"formula": "NaPtRhO4", "space_group": "Imma", "property": "orbital make-up of the electronic states", "method": {"name": "r²SCAN, with Löwdin's projections of the states", "program": "our DFT code", "known_error": "In our tests on 61 crystals, our DFT code and VASP agreed within 0.05 eV on a centre and 1 point on a share nine times in ten, but another choice of orbitals often changes a share by 10 to 60% of itself, and typically moves a centre by 0.1 eV, or by 0.3 for an early metal's d and 0.7 for a metal's p."}, "notes": ["Our DFT code projects the states on free atoms' orbitals, made orthogonal by Löwdin's method, and our own script averages over energy, so counts and shares are approximate.", "A shell's centre is the mean energy of the middle 80% of its filled states, over all its element's atoms, and its marks are the means around their 10% and 90% points. Its count includes its share of the bonds, so a formally empty shell has one too.", "What a shell has below the lowest energy that is counted, as in the 2s bands of N, O and F, is left out, so its count can be short.", "Energies are from the valence-band top, and states are counted down to −12 eV. A shell may have gaps between its marks, so its centre is a mean and needn't be a level. Weight in a distant band can pull a mark far out, and the centre too.", "The shares of the highest filled and the lowest empty state are means over any states that are degenerate with them. Those within 0.3 eV can differ, since a flatter band nearby can outweigh that state.", "The rest of the states lies in shells that aren't named, such as most elements' outer s, or in no orbital, as between the atoms. Most metals' empty p shells aren't projected on, so their neighbours' counts and shares take in part of that weight.", "These states are calculated without spin–orbit coupling, which would split Pt 5d.", "The remaining notes are on the crystal's structure and ground state.", "In our tests on compounds of Rh, Ir, Pd, Pt or Au with oxygen or a halogen, the gap in r²SCAN was typically 30 to 50% narrower than HSE06's, which may itself be too wide."], "values": {"filled_shells": {"Pt 5d": {"electrons_per_atom": 7.7, "centre_eV": -4.11, "lower_mark_eV": -7.3, "upper_mark_eV": -1.3}, "Rh 4d": {"electrons_per_atom": 7.3, "centre_eV": -2.06, "lower_mark_eV": -6.2, "upper_mark_eV": -0.2}, "O 2p": {"electrons_per_atom": 4.9, "centre_eV": -4.41, "lower_mark_eV": -7.0, "upper_mark_eV": -1.3}}, "shares_within_0.3_eV_of_the_valence_band_top_percent": {"Rh 4d": 61, "O 2p": 31, "Pt 5d": 4, "the rest": 4}, "shares_within_0.3_eV_of_the_conduction_band_bottom_percent": {"Pt 5d": 43, "O 2p": 33, "Rh 4d": 10, "the rest": 14}, "shares_of_the_highest_filled_state_percent": {"Rh 4d": 62, "O 2p": 32, "Pt 5d": 2, "the rest": 4}, "shares_of_the_lowest_empty_state_percent": {"Pt 5d": 40, "O 2p": 28, "Rh 4d": 14, "the rest": 18}}, "structure": {"cell": {"a": 6.235, "b": 6.266, "c": 8.839}, "sites": [["Na", "4e", 0, 0.25, 0.6274], ["Pt", "4a", 0, 0, 0], ["Rh", "4c", 0.25, 0.25, 0.25], ["O", "8h", 0, 0.0389, 0.2286], ["O", "8i", 0.2079, 0.25, 0.0188]], "relaxed_in": "r²SCAN", "starting_structure": "a calculated one from the Alexandria database"}, "ground_state": {"method": "r²SCAN", "program": "our DFT code", "energy_above_hull_meV_per_atom": 2, "magnetic_order": "none"}, "run_times": {"this_property": ["Our DFT code, r²SCAN single point with density of states (14 atoms, 5×5×5 k-mesh, 11×11×11 k-mesh for the density of states): 23 s on 16 vCPUs (Intel Xeon)."]}}